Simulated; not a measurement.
{"formula": "Al2S3", "space_group": "I4_1/amd", "property": "Seebeck coefficient against doping and temperature", "of": {"carriers": "electrons"}, "method": {"name": "Boltzmann equation at a constant relaxation time, on HSE06's bands with spin–orbit coupling, as our own script fitted them to its levels and r²SCAN's", "program": "The DFT code and BoltzTraP2 26.3.1", "known_error": "In our only tests with gaps over 1 eV in r²SCAN, on three oxides and TiCoSb, whose gaps reach 2.2 eV, it fell short of all 14 measured coefficients, typically by a third. Our checks add no k-points between the lines that a note describes, so a value can occasionally be off by several times what they show, above all where many bands cross near an edge, as in a supercell."}, "notes": ["Each mass is that of one parabolic band with as many electrons and the same conductivity or Seebeck coefficient.", "The values without an axis are for grains of all orientations side by side.", "While one sign of carrier conducts, the coefficient depends on how the relaxation time changes with energy, and not on its length. The second set of values has scattering in proportion to the density of states, which in doped crystals missed measurements by more, nearly always falling short, and sometimes had the wrong sign.", "Doping only moves the Fermi level in the static crystal's bands, which is crude at 10²¹ per cm³. Phonon drag and polarons are left out, and whether the crystal can be so doped or so heated isn't calculated.", "The remaining notes are on the crystal's structure and ground state.", "The gap in r²SCAN is typically 20 to 30% too narrow, by our tests."], "values": {"net_doping_per_cm3": [1e+18, 1e+19, 1e+20, 1e+21], "seebeck_coefficient_microvolt_per_K": {"300 K": [-390, -207, -96, -26], "600 K": [-521, -328, -164, -49], "900 K": [-592, -396, -213, -73]}, "seebeck_coefficient_with_scattering_by_density_of_states_microvolt_per_K": {"300 K": [-325, -139, -40, -12], "600 K": [-424, -232, -89, -21], "900 K": [-495, -301, -135, -34]}, "seebeck_coefficient_by_axis_microvolt_per_K": {"a": {"300 K": [-386, -202, -90, -26], "600 K": [-512, -319, -158, -52], "900 K": [-586, -390, -209, -77]}, "c": {"300 K": [-404, -225, -112, null], "600 K": [-547, -354, -180, null], "900 K": [-609, -412, -222, null]}}, "conductivity_over_relaxation_time_1e18_per_ohm_m_s": {"300 K": [0.073, 0.73, 6.9, 56], "600 K": [0.07, 0.7, 6.7, 56], "900 K": [0.067, 0.67, 6.5, 55]}, "conductivity_over_relaxation_time_by_axis_1e18_per_ohm_m_s": {"a": {"300 K": [0.087, 0.85, 7.5, 59], "600 K": [0.078, 0.78, 7.2, 58], "900 K": [0.072, 0.72, 6.8, 58]}, "c": {"300 K": [0.046, 0.47, 5.7, null], "600 K": [0.053, 0.54, 5.9, null], "900 K": [0.056, 0.57, 5.8, null]}}, "fermi_level_above_the_conduction_band_bottom_eV": {"300 K": [-0.05, 0.02, 0.15, 0.47], "600 K": [-0.16, -0.04, 0.12, 0.46], "900 K": [-0.31, -0.12, 0.08, 0.45]}, "conductivity_mass_in_electron_masses": {"300 K": [0.39, 0.39, 0.41, 0.5], "600 K": [0.4, 0.4, 0.42, 0.5], "900 K": [0.42, 0.42, 0.43, 0.52]}, "seebeck_mass_in_electron_masses": {"300 K": [0.45, 0.47, 0.74, 0.85], "600 K": [0.62, 0.64, 0.75, 0.83], "900 K": [0.72, 0.72, 0.77, 0.84]}, "highest_power_factor_over_relaxation_time_1e10_W_per_m_K2_s": {"300 K": 6.6, "600 K": 20, "900 K": 36}, "doping_at_that_power_factor_per_cm3": {"300 K": 1e+20, "600 K": 2e+20, "900 K": 3e+20}, "seebeck_coefficient_at_that_power_factor_microvolt_per_K": {"300 K": -82, "600 K": -119, "900 K": -135}, "with_a_coefficient_of_at_least_100_microvolt_per_K": {"highest_power_factor_over_relaxation_time_1e10_W_per_m_K2_s": {"300 K": 6.2}, "doping_at_that_power_factor_per_cm3": {"300 K": 9e+19}, "seebeck_coefficient_at_that_power_factor_microvolt_per_K": {"300 K": -100}}, "gap_of_these_bands_eV": 2.59}, "structure": {"origin_choice": 2, "cell": {"a": 7.049, "c": 29.966}, "sites": [["Al", "8c", 0, 0, 0], ["Al", "8e", 0, 0.25, 0.2047], ["Al", "16h", 0, 0.0204, 0.6683], ["S", "16h", 0, 0.0072, 0.7496], ["S", "16h", 0, 0.013, 0.078], ["S", "16h", 0, 0.0192, 0.4131]], "relaxed_in": "r²SCAN", "starting_structure": "a calculated one from the Materials Project"}, "ground_state": {"method": "r²SCAN", "program": "dft", "energy_above_hull_meV_per_atom": 0, "magnetic_order": "none"}, "notes_on_the_results": {"notes": ["The bands are r²SCAN's, corrected by a fit to HSE06's own levels at 33 k-points. Near the edges the fit misses a point that is left out of it by about 1 meV, on average.", "The bands have a gap of 2.59 eV, against a gap of 2.07 eV in r²SCAN with spin–orbit coupling.", "The sums count the calculated bands' states within 1.2 eV of the band edges, with BoltzTraP2's limit on the Fermi function's argument (fd._FD_XMAX) set to 60. For the second set, our script finds the mean squared velocity at each energy in bins of 0.005 meV, on up to eight randomly shifted k-meshes.", "BoltzTraP2 interpolated the bands from 412 k-points that symmetry leaves distinct, and misses further points near the edges by about 1 meV. The crystal's lattice planes lie up to 15.0 Å apart, so each k-point near a band edge was put on a line of 16 across the zone, at right angles to those planes. As a check, the sums were repeated with lines of half as many, and with a Fourier series that is smoother from one line to the next, each time with other random shifts. That changes the given tables of Seebeck coefficients and conductivities by 5% or less, with a coefficient's size taken as at least 86 μV/K and at most 500. Any that it changes by over 5%, or doesn't give, is null, as is an axis's coefficient wherever its conductivity is. So is any mass or power factor that rests on one, or itself changes by over 10%, or whose best doping isn't settled.", "The highest power factor is sought among the dopings of 10¹⁷ to 10²¹ per cm³ that give the coefficient the carriers' own sign, and leave the Fermi level within 0.5 eV of the gap. At 300 K its coefficient is under 100 μV/K in size, so the carriers' own conduction of heat would leave a poor thermoelectric."]}, "run_times": {"this_property": ["r²SCAN+SOC single point with band energies, 5 runs (40 atoms, 25 k-points): from 22 s (bands at 3 k-points) to 1.8 min (bands at 57 k-points) on 16 vCPUs (AMD EPYC), summing to 6.2 min.", "Gaussian-process model of a hybrid's correction to the bands, 3 runs: 1 to 2 s each on 4 vCPUs, summing to 5 s.", "HSE06+SOC single point with band energies, 5 runs (40 atoms, 9 k-points, bands at 6 k-points, light settings): 1.8 to 2.1 min each on 32 vCPUs, summing to 9.8 min.", "r²SCAN+SOC single point with band energies, 4 runs (40 atoms, 25 k-points): from 2.7 min (bands at 64 k-points) to 4.8 min (bands at 63 k-points) on 16 vCPUs (Intel Xeon), summing to 16 min.", "BoltzTraP2, band interpolation and Boltzmann transport, 3 runs (40 atoms, 22 bands): from 9 s (215 irreducible k-points) to 15 s (412 irreducible k-points) on 4 vCPUs (Intel Xeon), summing to 34 s.", "Together these used 11 vCPU-hours."]}}